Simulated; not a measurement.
{"formula": "Rb2HfS3", "space_group": "Cmcm", "property": "Bader charges", "method": {"name": "r²SCAN+rVV10, with Bader's analysis of the density", "program": "our DFT code", "known_error": "In our tests on over 100 crystals, our DFT code's and VASP's mean charges of an element differed by 0.01 e in the median, and by about 0.3 e at most, in perchlorates, where our DFT code's match a calculation with all the electrons."}, "notes": ["A Bader charge is not an oxidation state: in a salt it's usually smaller, and in an alloy it also counts how the atoms share the space.", "Our own script averages the atoms' charges, and gives any maximum of the density on a bond between two like atoms of a non-metal or metalloid to those atoms.", "The values leave out spin–orbit coupling.", "The remaining notes are on the crystal's structure and ground state.", "The gap in r²SCAN+rVV10 is typically 20 to 30% too narrow, by our tests."], "values": {"mean_charges_e": {"Rb": 0.83, "Hf": 2.15, "S": -1.27}, "mean_basin_volumes_Å3": {"Rb": 29.0, "Hf": 13.6, "S": 36.2}}, "structure": {"cell": {"a": 12.133, "b": 8.772, "c": 6.77}, "sites": [["Rb", "8g", 0.1564, 0.1626, 0.25], ["Hf", "4c", 0, 0.5841, 0.25], ["S", "4c", 0, 0.8501, 0.25], ["S", "8e", 0.3602, 0, 0]], "relaxed_in": "r²SCAN+rVV10", "starting_structure": "a calculated one from the Alexandria database"}, "ground_state": {"method": "r²SCAN+rVV10", "program": "our DFT code", "energy_above_hull_meV_per_atom": 0, "magnetic_order": "none"}, "notes_on_the_results": {"notes": ["The remaining notes are on the crystal's structure and ground state.", "The crystal's relaxation began in space group C2/c with 12 atoms in the primitive cell, and ended within 0.03 Å of the higher symmetry of space group Cmcm."]}, "run_times": {"this_property": ["Our DFT code, r²SCAN+rVV10 single point with Bader charges (12 atoms, 120 k-points): 13 s on 16 vCPUs (AMD EPYC)."]}}